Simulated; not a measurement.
{"formula": "Ba2MnS4", "space_group": "Pnma", "property": "band gap", "method": {"name": "HSE06, without phonons or spin–orbit coupling", "program": "dft", "known_error": "In our tests HSE06 and r²SCAN disagreed on which magnets are half-metals, as on Co₂MnSi and Co₂FeSi, and we have no test of one spin's gap against measurement."}, "notes": ["HSE06 exaggerates a metal's splitting of the spins, and can make a half-metal of one that really has no such gap, or no moments.", "The calculation keeps the crystal's symmetry, so it could miss a gap that needs orbitals or charges to order, or atoms to pair.", "The remaining notes are on the crystal's structure and ground state.", "Without a U, r²SCAN+rVV10 can turn an insulating sulfide or selenide with moments into a metal, as r²SCAN did GaV₄S₈ in our tests, though most such metals had no gap in HSE06 either.", "r²SCAN+rVV10 can give a metal moments that are too large, or that the real one lacks, and can choose the wrong order."], "structure": {"cell": {"a": 9.066, "b": 6.608, "c": 11.957}, "sites": [["Ba", "4c", 0.0198, 0.25, 0.1658], ["Ba", "4c", 0.3707, 0.25, 0.903], ["Mn", "4c", 0.2741, 0.25, 0.5718], ["S", "4c", 0.0129, 0.25, 0.8933], ["S", "4c", 0.1828, 0.25, 0.4037], ["S", "8d", 0.1736, 0.5118, 0.6455]], "relaxed_in": "r²SCAN+rVV10", "starting_structure": "a calculated one from the Alexandria database"}, "values": {"band_gap_eV": 0.0, "gap_of_one_spin_eV": 3.03}, "ground_state": {"method": "r²SCAN+rVV10", "program": "dft", "energy_above_hull_meV_per_atom": 61, "band_gap_eV": 0.0, "magnetic_order": "ferromagnetic"}, "notes_on_the_results": {"notes": ["The bands touch, cross or nearly do, so any gap is under 0.05 eV.", "The band edges aren't followed once the gap has closed, so how far the bands overlap or have crossed is unknown.", "It is a half-metal in HSE06: the minority spin has a gap of 3.03 eV, with the Fermi level about 0.8 eV above the gap's lower edge.", "In r²SCAN+rVV10 it is a half-metal too."]}, "run_times": {"this_property": ["HSE06 single point with band energies, 2 runs (28 atoms, 18 k-points, bands at 12 k-points, spin-polarised): 96 s to 1.7 min each on 32 vCPUs (AMD EPYC).", "PBEsol+U single point, 2 runs (28 atoms, 4 k-points, spin-polarised): 14 to 16 s each on 4 vCPUs (AMD EPYC).", "PBEsol+U search for the lowest filling of the orbitals (28 atoms, 4 k-points, spin-polarised, light settings): 18 s on 4 vCPUs (AMD EPYC).", "Together these used 1.8 vCPU-hours."]}}